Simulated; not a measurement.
{"formula": "SiC", "space_group": "F-43m", "property": "point defect", "of": {"defect": "Ca on Si's site"}, "method": {"name": "HSE06 supercell at one k-point, with the atoms relaxed from where r²SCAN left them after a search in PBEsol, and corrected for its size, with r²SCAN's changes of energy in a larger supercell of 144 atoms", "program": "VASP 6.6.1, with our DFT code for the band gap and the permittivities, and pydefect 0.10.1 for the correction", "known_error": "This sort of defect wasn't checked systematically, but donors' levels deeper than 0.1 eV were 0.3 eV from measured ones on average, and anion vacancies' 0.5 eV; those tests had no larger supercell and no relaxation in the hybrid. This method failed a later check on impurities of many sorts, though it would have passed without the cases in Ge. It missed 11 of 52 measured levels, and we allowed at most a fifth. With each missed one put at a band edge, it was off by 17% of the gap on average, and a guess of mid-gap by 24%. That leaves out 54 more, which it hadn't settled or hadn't been run for. Of the 33 in hosts other than Ge it missed 2, and was off by 9%, against that guess's 24%."}, "notes": ["Each charge's spin was chosen at a k-point that splits degenerate levels, and in PBEsol unless another came close there, so a higher one may be the true one. Only the nearest neighbours are listed, so longer bonds may be left out.", "The remaining notes are on the crystal's structure and ground state.", "The gap in r²SCAN is typically 20 to 30% too narrow, by our tests."], "caution": "Some of these results are doubtful; see the notes after them.", "values": {"host_band_gap_eV": 2.23, "stable_charges": [1, 0, -1, -2], "further_charges_may_be_stable": true, "transition_levels": [{"charges": "+1/0", "above_valence_band_eV": 0.77, "below_conduction_band_eV": 1.46}, {"charges": "0/-1", "above_valence_band_eV": 1.28, "below_conduction_band_eV": 0.95}, {"charges": "-1/-2", "above_valence_band_eV": 1.78, "below_conduction_band_eV": 0.45}], "capture_of_a_carrier": {"charge_before": -1, "captures": "hole", "zero_phonon_line_eV": 1.28, "relaxation_energy_eV": 0.42, "mean_phonon_energy_meV": 56, "huang_rhys_factor": 7.5, "classical_barrier_to_nonradiative_capture_eV": 0.44, "emission_peak_if_radiative_eV": 0.86, "emission_width_at_300_K_eV": 0.41}}, "structure": {"cell": {"a": 4.356}, "sites": [["Si", "4a", 0, 0, 0], ["C", "4c", 0.25, 0.25, 0.25]], "relaxed_in": "r²SCAN", "starting_structure": "a measured one from the Crystallography Open Database"}, "ground_state": {"method": "r²SCAN", "program": "our DFT code", "energy_above_hull_meV_per_atom": 0, "magnetic_order": "none"}, "notes_on_the_results": {"notes": ["Charges from +2 to −2 were calculated, in a supercell of 72 atoms whose images lie 9.7 Å apart. There, at one mean-value k-point, away from Γ, VASP relaxed 17 defect structures with PBEsol, and then, with r²SCAN, the best at each charge that the defect held. A relaxation stops, often at its first step in the second functional, once it is predicted to gain under 4 meV more in the first or 8 meV in the second, and that gain is counted. One that runs out of steps may have up to 50 meV left. The size correction (after Kumagai and Oba) uses a static permittivity of 9.8.", "VASP then relaxed the perfect cell and five of the defect's structures in HSE06, on the same lattice. The perfect cell's atoms hardly moved. The valence-band top is the perfect cell's highest level, moved by r²SCAN's step from its k-point to the true top, and the gap of 2.2 eV is HSE06's by our DFT code.", "A charge of +2 isn't counted, since its last carriers may belong to the host, and stay near the defect only in so small a cell. But it may be a real state of the defect.", "With r²SCAN, VASP also relaxed the states that are stable or nearly so in a larger supercell, of 144 atoms whose images lie 12.7 Å apart, and corrected them likewise. That changed their energies by −0.08 eV at +2, −0.02 eV at +1, +0.04 eV at 0, +0.02 eV at −1 and −0.05 eV at −2. HSE06 wasn't run in that cell, and its energies at those charges are given the same changes.", "As the Fermi level rises through the gap, the defect's charge seems to go from +2 to +1, then 0, then −1, then −2. (+2/+1) isn't settled, and came out 0.18 eV above the valence-band top and 2.05 eV below the conduction-band bottom. (+1/0) lies 0.77 eV above the valence-band top and 1.46 eV below the conduction-band bottom. (0/−1) lies 1.28 eV above the valence-band top and 0.95 eV below the conduction-band bottom. (−1/−2) lies 1.78 eV above the valence-band top and 0.45 eV below the conduction-band bottom.", "Counting from the valence-band top, the study from r²SCAN's energies, in the same gap, has (+1/0) at 0.95 eV; (0/−1) at 1.45 eV; (−1/−2) at 1.95 eV.", "At a charge of −2, it has 4 C at 2.22 Å, where Si had 4 C at 1.89 Å. At a charge of −1, with one unpaired electron and 58% of the atoms' spin on one C, it has 4 C at 2.23 Å, where Si had 4 C at 1.89 Å. At a charge of 0, with two unpaired electrons and 58% of the atoms' spin on two C, it has 4 C at 2.24 Å, where Si had 4 C at 1.89 Å. At a charge of +1, with three unpaired electrons and 71% of the atoms' spin on four C and one Ca, it has 4 C at 2.26 Å, where Si had 4 C at 1.89 Å. At a charge of +2, with four unpaired electrons and 69% of the atoms' spin on four C and one Ca, it has 4 C at 2.27 Å, where Si had 4 C at 1.89 Å.", "The defect's own relaxation in HSE06 gained 0.01 eV at +2, 0.00 eV at +1, 0.01 eV at 0, 0.01 eV at −1 and 0.00 eV at −2.", "At a charge of −1 the defect can capture a hole from the valence-band top, which frees 1.28 eV. The atoms then move, by 1.4 amu^½ Å in mass-weighted distance, and give 0.42 eV to phonons, so the emission peaks at 0.86 eV. Of that relaxation, 0.10 eV is the correction for the cell's size, mostly for the ions' polarisation beyond it. The motion and its forces are only those within the cell. By the forces that set off that motion, the phonons' mean energy is 56 meV, and so the Huang–Rhys factor is 7.5. That makes the band 0.36 eV wide at half its height in the cold, and 0.41 eV at 300 K. The two states' parabolas cross 0.44 eV up, which is the classical barrier to capture without light. Any error in HSE06's gap passes into these energies. Stiff modes rule the phonons' mean energy, so the Huang–Rhys factor is a lower bound. In our one test, HSE06 put the emission of C in GaN 0.6 eV too low.", "That near the valence-band top, and at so high a charge, (+2/+1) may not lie in the gap at all, given the error of the correction for the cell's size.", "The functionals r²SCAN, HSE06 and DD-RSH-CAM agree that this defect can turn positive (a donor level) or negative (an acceptor level), but not on its charges: in r²SCAN and HSE06 it is stable at a charge of +1, 0, −1 and −2; in DD-RSH-CAM at +2, +1, 0, −1 and −2. A level counts here however deep it is, and needn't dope the crystal. In HSE06 a state at a disputed charge isn't counted, so that difference may not be real. Further charges may be stable in HSE06. Of the levels that can be compared, (+1/0) differs most: r²SCAN, HSE06 and DD-RSH-CAM put it 43%, 35% and 40% of the way up their gaps, and differ by 8% of the gap. These results aren't independent: each hybrid starts from r²SCAN's structures and spins and tries no other charge, and r²SCAN takes HSE06's band edges.", "Across a series of dopants on Si's site in this crystal, r²SCAN, HSE06 and DD-RSH-CAM mostly agree on the trend of the levels that all three give as values. Among 16 dopants, 63 pairs of those levels have the same charges and lie at least 5% of the gap apart in some functional, and all three put 58 of these pairs in the same order. That leaves out any level that one of them doesn't settle, on which they may agree less. On whether a dopant can turn positive, negative, both or neither anywhere in the gap, they agree for 14 of the 20 whose stable charges all three give."]}, "run_times": {"this_property": ["Our DFT code, r²SCAN single point (2 atoms, 432 k-points): 3 s on 4 vCPUs (AMD EPYC).", "Our DFT code, HSE06 single point with band energies (2 atoms, 432 k-points, bands at 1 k-point): 4 s on 16 vCPUs (AMD EPYC).", "Our DFT code, r²SCAN single point with band energies (2 atoms, 10×10×10 k-mesh, bands at 4 k-points): 3 s on 4 vCPUs (AMD EPYC).", "Our DFT code, r²SCAN DFPT Γ-point phonons, permittivity and Born charges with their ground state (2 atoms, 432 k-points, further k-points of its own for the field's response): 5 s on 4 vCPUs (AMD EPYC).", "pydefect, finite-size charge corrections, 26 runs: 2 to 3 s each on 4 vCPUs (Intel Xeon), summing to 54 s.", "Its runs, timed or not, include those on the perfect crystal, and the semilocal search for the defect's structures."]}}